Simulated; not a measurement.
{"material": "amorphous SiO₂/largely crystalline HfO₂ with an oxide layer of 75% In and 25% Ho", "family": "dipole layers between amorphous silica and largely crystalline hafnia", "design": {"dopant": "Ho", "codopant": "In", "share": 75}, "added_cations_1e14_per_cm2": {"Ho": 1.81, "In": 5.44}, "method": "Learned potentials made this structure. NEP89 quenched the two films, and PET-MAD relaxed them, and then, with every mass set to 25 u, melted the middle of the stack at 5000 K, held it at 3200 K for 4.5 ps, cooled it to 1400 K in 9 ps and then to 100 K, and relaxed it. r²SCAN in our DFT code at 500 eV (PAW, Γ point, dipole correction) then relaxed it for up to 12 steps, towards 0.12 eV/Å. Atoms tagged 0 stayed where the potentials put them, and those tagged 2 moved as one body. The undoped stacks' and crystalline oxides' values were calculated beforehand in our DFT code, with the same PAW files. A threshold shift is the vacuum step of a blank, which is the same stack with a layer of HfO₂, less this stack's. The learned potential is poor for open 4f shells, so it melted Y in place of Ho, and only the DFT relaxation tells the two apart. There Ho is trivalent, with its 4f electrons held in the core, so their levels are left out of the gap.", "check_against_measurements": "This method missed its check: for six elements, differences between mean shifts were 0.32 V off, where 0.25 was allowed and predicting no change gives 0.44. That supports a large change's direction, and not its size. The other quantities are unchecked. No measured shift was compared for Ho. No measured shift was compared for In.", "limits": "There is no silicon channel, gate metal or fixed charge, and the layer was put at the interface by hand. The potentials have no explicit long-range electrostatics. PET-MAD's energies favour large dipoles more than r²SCAN's do, so it probably exaggerates differences between layers. The slab's free faces can set its gap. The melt's height is fixed by an assumed volume for each oxide, which the added thickness mostly repeats.", "note": "This is one small glass. Its step scatters from glass to glass by 0.6 to 1.2 V, depending on the layer, so only the mean of many is a prediction. A state's shares are as our DFT code divides it among the atoms, and another division would give other shares.", "caution": "Some of these results are doubtful; see the notes after them.", "zero_of_the_shifts": "The blank only adds HfO₂ to HfO₂, which should shift nothing, yet its vacuum step lies 0.26 ± 0.05 V from that of the stack with no layer, for an unknown cause. So the zero of these shifts is unsure by about that much, and those from the blank were mostly more negative than the measured ones. This layer's mean shift is negative from the blank and positive from the stack with no layer, so the calculation doesn't show which way it moves a threshold.", "threshold_shift_of_all_cells_V": {"mean": -0.193, "standard_error": 0.067, "cells": 126, "mean_from_the_stack_with_no_layer": 0.059}, "r2SCAN": {"vacuum_step_hafnia_less_silica_eV": -1.414, "slab_gap_eV": 2.941, "highest_filled_state_shares": {"Si": 0.0, "O": 0.95, "Hf": 0.03, "In": 0.02, "Ho": 0.01}, "lowest_empty_state_shares": {"Si": 0.02, "O": 0.54, "Hf": 0.06, "In": 0.37, "Ho": 0.02}, "threshold_shift_V": -0.607, "largest_force_left_eV_per_angstrom": 0.097, "dopants": {"Ho": {"effective_coordination_number": 5.97, "oxygen_bond_angstrom": 2.294, "share_of_its_oxygens_on_Si": 0.08, "share_of_its_oxygens_on_Hf": 0.75}, "In": {"effective_coordination_number": 4.68, "oxygen_bond_angstrom": 2.142, "share_of_its_oxygens_on_Si": 0.35, "share_of_its_oxygens_on_Hf": 0.61}}, "Si_O_Si_bridges": 44, "oxygens_on_one_Si": 8, "O_O_bonds": 0}, "structure_from_the_learned_potentials": {"cell_angstrom": [10.5, 10.5, 29.0], "elements": "Si O Si O Si O Si Si O O O Si O Si O O O Si O O O O Si O Si O O O O Si O O O O O O Si Si Si Si Si O O O O O Si O O O O O O O O O Si O O O Si Si O O O Si O Si O O Si Si O O Hf Hf O O Hf O Hf O O O O Hf Hf O Hf O Hf O O Hf O O O O O Hf O Hf O O O O Hf O O O O Hf O O Hf O O Hf Hf O O Hf O Hf Hf O Hf O O O Hf O O O Hf O O O O O O Hf Hf O In O O O In O O In In O O O Ho O Ho O O In O In", "tags": "01010000111111011111110110011001001011101000011110000010000101001101001012122112212112211222111221112121111122121111221112221212122122122212122211111111111111111111", "positions_angstrom": [[3.743, 9.258, 7.257], [6.153, 2.746, 10.763], [0.996, 9.025, 6.416], [4.317, 1.025, 10.747], [5.669, 6.847, 7.423], [3.729, 0.395, 7.471], [1.188, 6.043, 6.096], [9.689, 3.949, 5.865], [9.732, 9.014, 11.54], [3.42, 8.371, 15.567], [6.83, 2.955, 17.844], [8.726, 1.568, 9.232], [1.329, 7.235, 10.109], [0.803, 6.018, 11.075], [6.398, 7.084, 8.848], [7.892, 5.608, 14.019], [8.345, 0.376, 12.888], [8.238, 4.064, 13.755], [0.284, 4.869, 10.011], [9.19, 0.75, 10.502], [4.796, 1.616, 16.191], [1.885, 2.861, 12.959], [3.985, 4.706, 6.218], [8.141, 3.657, 12.213], [4.577, 0.506, 12.266], [5.349, 4.508, 5.292], [6.988, 3.467, 7.126], [8.594, 3.092, 9.739], [3.927, 4.335, 13.63], [10.188, 5.199, 8.531], [9.614, 4.097, 7.492], [1.379, 8.51, 13.163], [8.946, 6.193, 8.815], [3.477, 3.138, 6.456], [1.975, 5.36, 11.989], [4.702, 2.614, 8.538], [7.139, 9.832, 13.317], [8.896, 7.726, 12.035], [4.648, 2.531, 10.203], [4.295, 1.884, 7.153], [7.474, 3.644, 10.763], [2.595, 9.152, 6.108], [4.532, 5.652, 7.468], [8.241, 4.316, 5.16], [0.747, 9.041, 8.026], [3.639, 3.556, 10.991], [2.846, 4.004, 12.394], [7.807, 7.438, 10.902], [10.02, 6.519, 12.018], [8.18, 1.117, 6.121], [0.695, 7.567, 5.749], [9.844, 1.242, 8.131], [0.072, 10.287, 5.928], [0.232, 5.026, 5.279], [1.75, 9.666, 10.616], [2.716, 5.594, 5.693], [6.854, 4.629, 5.974], [5.634, 1.477, 6.341], [7.288, 1.22, 8.532], [7.963, 8.353, 13.276], [9.772, 1.103, 6.479], [9.56, 0.071, 11.88], [5.046, 8.304, 6.921], [3.22, 8.6, 8.65], [7.015, 5.083, 10.277], [7.598, 6.443, 9.675], [6.85, 6.189, 6.484], [1.721, 8.623, 9.346], [0.929, 5.877, 7.707], [10.278, 2.436, 5.681], [1.727, 9.785, 12.254], [7.044, 1.832, 7.036], [7.072, 8.317, 19.76], [3.087, 3.048, 21.828], [5.49, 1.348, 18.38], [1.839, 6.54, 23.414], [5.942, 4.794, 23.838], [6.82, 6.358, 18.223], [2.912, 9.984, 19.56], [0.692, 4.79, 23.84], [1.839, 3.042, 23.414], [6.905, 1.382, 19.862], [8.337, 3.041, 21.828], [9.418, 1.269, 20.295], [6.734, 10.218, 14.798], [9.75, 8.29, 22.31], [7.089, 3.042, 23.415], [7.048, 3.208, 14.624], [2.869, 3.108, 19.719], [0.694, 8.29, 23.834], [4.501, 8.294, 22.31], [5.616, 10.044, 22.024], [1.913, 4.847, 19.14], [5.629, 4.697, 18.491], [4.281, 3.096, 18.332], [0.694, 1.292, 23.837], [8.336, 6.545, 21.828], [1.744, 1.6, 19.166], [9.45, 10.161, 18.214], [5.776, 8.27, 18.281], [3.135, 4.795, 23.786], [8.3, 6.393, 19.704], [0.365, 6.538, 22.024], [9.498, 1.074, 15.934], [4.261, 8.348, 20.081], [1.754, 8.067, 19.609], [8.122, 10.184, 19.76], [9.519, 8.401, 20.183], [0.367, 3.042, 22.024], [3.085, 10.041, 21.826], [6.64, 8.017, 16.422], [9.752, 4.79, 22.311], [4.322, 4.872, 20.184], [9.495, 4.728, 20.204], [0.538, 1.195, 17.443], [7.02, 4.599, 19.906], [8.386, 1.296, 23.786], [1.838, 10.04, 23.411], [0.101, 8.461, 18.417], [4.183, 1.187, 20.085], [4.283, 10.016, 18.013], [9.752, 1.293, 22.31], [5.943, 1.292, 23.84], [7.087, 6.543, 23.413], [8.356, 2.979, 19.703], [3.136, 8.292, 23.785], [3.01, 6.522, 19.729], [3.135, 1.294, 23.779], [5.288, 4.944, 16.139], [8.383, 4.793, 23.783], [4.501, 4.793, 22.311], [9.797, 6.618, 18.357], [8.386, 8.293, 23.786], [8.335, 10.044, 21.829], [5.068, 3.048, 14.735], [5.615, 3.043, 22.026], [3.086, 6.543, 21.828], [5.944, 8.295, 23.837], [9.581, 3.425, 14.409], [0.363, 10.041, 22.024], [8.716, 4.852, 16.694], [4.503, 1.292, 22.308], [7.089, 10.042, 23.415], [5.615, 6.544, 22.023], [7.296, 6.125, 15.928], [1.645, 0.351, 15.541], [1.646, 6.292, 16.166], [10.13, 8.466, 16.331], [1.319, 8.316, 15.19], [4.841, 1.695, 13.341], [4.263, 6.593, 18.106], [0.751, 2.074, 14.442], [3.681, 6.31, 16.021], [1.567, 9.916, 18.004], [1.16, 2.861, 16.445], [6.804, 10.193, 17.974], [0.313, 4.807, 17.387], [3.186, 10.311, 12.764], [8.238, 9.693, 16.239], [9.679, 2.739, 18.142], [5.839, 9.958, 12.33], [8.433, 2.831, 16.323], [0.516, 0.459, 12.563], [3.677, 10.397, 15.875]]}, "structure_after_r2SCAN": {"cell_angstrom": [10.5, 10.5, 29.0], "elements": "Si O Si O Si O Si Si O O O Si O Si O O O Si O O O O Si O Si O O O O Si O O O O O O Si Si Si Si Si O O O O O Si O O O O O O O O O Si O O O Si Si O O O Si O Si O O Si Si O O Hf Hf O O Hf O Hf O O O O Hf Hf O Hf O Hf O O Hf O O O O O Hf O Hf O O O O Hf O O O O Hf O O Hf O O Hf Hf O O Hf O Hf Hf O Hf O O O Hf O O O Hf O O O O O O Hf Hf O In O O O In O O In In O O O Ho O Ho O O In O In", "tags": "01010000111111011111110110011001001011101000011110000010000101001101001012122112212112211222111221112121111122121111221112221212122122122212122211111111111111111111", "positions_angstrom": [[3.743, 9.258, 7.257], [6.232, 2.66, 10.719], [0.996, 9.025, 6.416], [4.316, 1.011, 10.605], [5.669, 6.847, 7.423], [3.729, 0.395, 7.471], [1.188, 6.043, 6.096], [9.689, 3.949, 5.865], [9.685, 8.995, 11.44], [3.727, 8.035, 15.111], [7.107, 2.635, 17.476], [8.728, 1.571, 9.216], [1.38, 7.226, 10.089], [0.87, 6.005, 11.051], [6.398, 7.084, 8.848], [8.116, 5.422, 13.769], [8.334, 0.248, 12.919], [8.464, 3.874, 13.536], [0.317, 4.865, 9.997], [9.149, 0.838, 10.558], [5.038, 1.406, 15.902], [2.057, 2.744, 12.718], [3.985, 4.706, 6.218], [8.346, 3.524, 11.994], [4.624, 0.437, 12.081], [5.349, 4.508, 5.292], [6.988, 3.467, 7.126], [8.604, 3.13, 9.564], [3.964, 4.319, 13.658], [10.188, 5.199, 8.531], [9.614, 4.097, 7.492], [1.449, 8.391, 12.941], [8.946, 6.193, 8.815], [3.477, 3.138, 6.456], [2.045, 5.343, 11.963], [4.702, 2.614, 8.538], [7.082, 9.694, 13.192], [8.941, 7.668, 11.996], [4.712, 2.532, 10.17], [4.295, 1.884, 7.153], [7.515, 3.608, 10.644], [2.595, 9.152, 6.108], [4.532, 5.652, 7.468], [8.241, 4.316, 5.16], [0.747, 9.041, 8.026], [3.811, 3.635, 10.961], [2.952, 4.001, 12.336], [7.805, 7.357, 10.924], [10.09, 6.507, 11.984], [8.18, 1.117, 6.121], [0.695, 7.567, 5.749], [9.844, 1.242, 8.131], [0.072, 10.287, 5.928], [0.232, 5.026, 5.279], [1.724, 9.71, 10.517], [2.716, 5.594, 5.693], [6.854, 4.629, 5.974], [5.634, 1.477, 6.341], [7.288, 1.22, 8.532], [8.012, 8.27, 13.26], [9.772, 1.103, 6.479], [9.544, 0.034, 11.862], [5.046, 8.304, 6.921], [3.22, 8.6, 8.65], [6.978, 5.045, 10.239], [7.585, 6.41, 9.664], [6.85, 6.189, 6.484], [1.723, 8.612, 9.313], [0.929, 5.877, 7.707], [10.278, 2.436, 5.681], [1.771, 9.725, 12.142], [7.044, 1.832, 7.036], [7.357, 8.034, 19.374], [3.391, 2.733, 21.403], [5.771, 1.041, 18.01], [2.143, 6.225, 22.99], [6.246, 4.48, 23.414], [7.059, 6.09, 17.875], [3.197, 9.657, 19.137], [0.996, 4.476, 23.416], [2.143, 2.728, 22.99], [7.2, 1.084, 19.487], [8.641, 2.727, 21.404], [9.728, 0.952, 19.87], [6.534, 9.971, 14.661], [10.054, 7.975, 21.886], [7.393, 2.728, 22.99], [7.27, 2.979, 14.35], [3.145, 2.796, 19.317], [0.998, 7.976, 23.41], [4.805, 7.98, 21.885], [5.92, 9.729, 21.6], [2.187, 4.519, 18.758], [5.901, 4.398, 18.104], [4.564, 2.805, 17.965], [0.998, 0.978, 23.413], [8.64, 6.231, 21.403], [2.06, 1.254, 18.765], [9.71, 9.854, 17.771], [6.046, 7.997, 17.914], [3.439, 4.481, 23.362], [8.576, 6.079, 19.3], [0.669, 6.224, 21.6], [9.808, 0.788, 15.521], [4.556, 8.03, 19.658], [2.032, 7.739, 19.198], [8.414, 9.891, 19.346], [9.812, 8.108, 19.767], [0.671, 2.728, 21.599], [3.389, 9.727, 21.402], [7.005, 7.776, 16.092], [10.056, 4.476, 21.887], [4.61, 4.58, 19.771], [9.806, 4.416, 19.766], [0.88, 0.865, 17.058], [7.321, 4.299, 19.5], [8.69, 0.981, 23.361], [2.142, 9.726, 22.987], [0.36, 8.147, 18.014], [4.476, 0.863, 19.678], [4.563, 9.705, 17.588], [10.056, 0.978, 21.886], [6.247, 0.978, 23.415], [7.391, 6.229, 22.989], [8.649, 2.67, 19.295], [3.44, 7.978, 23.36], [3.289, 6.209, 19.29], [3.439, 0.98, 23.355], [5.592, 4.65, 15.85], [8.687, 4.479, 23.358], [4.805, 4.479, 21.886], [10.052, 6.322, 17.949], [8.69, 7.978, 23.362], [8.639, 9.729, 21.404], [5.291, 2.888, 14.597], [5.919, 2.728, 21.601], [3.39, 6.228, 21.403], [6.248, 7.981, 23.412], [9.814, 3.225, 14.141], [0.667, 9.727, 21.6], [8.961, 4.525, 16.456], [4.807, 0.978, 21.884], [7.393, 9.728, 22.991], [5.919, 6.23, 21.598], [7.655, 5.896, 15.695], [2.041, 0.124, 15.26], [1.884, 6.033, 15.918], [10.325, 8.184, 15.924], [1.612, 8.041, 14.946], [4.935, 1.621, 13.13], [4.511, 6.292, 17.658], [1.01, 1.864, 14.202], [3.913, 5.944, 15.534], [1.832, 9.568, 17.614], [1.48, 2.619, 16.143], [7.087, 9.913, 17.588], [0.579, 4.502, 17.082], [3.258, 10.223, 12.623], [8.49, 9.442, 15.832], [9.979, 2.404, 17.753], [5.879, 9.861, 12.101], [8.706, 2.517, 15.992], [0.537, 0.368, 12.513], [4.145, 10.071, 15.378]]}, "notes_on_the_results": {"known_limit": "Where our DFT code holds a lanthanide's 4f shell in the core, it uses pslibrary's PAW files with an added f projector. That projector was set by agreement with VASP, so a repeat in VASP isn't wholly independent. "}, "run_times": ["melt and quench of 2 cells with the learned potential PET-MAD, 64 runs (164 atoms): 1,989 to 6,169 s each on 4 vCPUs (AMD EPYC, Intel Xeon).", "r²SCAN relaxation in our DFT code, 128 runs (164 atoms): 141 to 1,187 s each on 16 vCPUs (AMD EPYC, Intel Xeon).", "HSE06 single point in our DFT code, 4 runs (164 atoms): 423 to 1,317 s each on 16 vCPUs (AMD EPYC, Intel Xeon)."]}